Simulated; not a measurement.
{"formula": "Hf2PdSi2", "space_group": "Immm", "property": "orbital make-up of the electronic states", "method": {"name": "r²SCAN, with Löwdin's projections of the states", "program": "our DFT code", "known_error": "In our tests on 61 crystals, our DFT code and VASP agreed within 0.05 eV on a centre and 1 point on a share nine times in ten, but another choice of orbitals often changes a share by 10 to 60% of itself, and typically moves a centre by 0.1 eV, or by 0.3 for an early metal's d and 0.7 for a metal's p."}, "notes": ["Our DFT code projects the states on free atoms' orbitals, made orthogonal by Löwdin's method, and our own script averages over energy, so counts and shares are approximate.", "A shell's centre is the mean energy of the middle 80% of its filled states, over all its element's atoms, and its marks are the means around their 10% and 90% points. Its count includes its share of the bonds, so a formally empty shell has one too.", "Energies are from the Fermi level, and states are counted down to −12 eV, or −17 for Hf 5d and Si 3p. A shell may have gaps between its marks, so its centre is a mean and needn't be a level. Weight in a distant band can pull a mark far out, and the centre too.", "Densities of states are of both spins, and are converged to about 5%, except beside narrow peaks and in dips. Those at the Fermi level are averaged over about 0.1 eV, so beside a steep edge they take in its tail.", "The rest of the states lies in shells that aren't named, such as most elements' outer s, or in no orbital, as between the atoms. Most metals' empty p shells aren't projected on, so their neighbours' counts and shares take in part of that weight.", "These states are calculated without spin–orbit coupling, which would split Hf 5d."], "structure": {"cell": {"a": 3.793, "b": 5.371, "c": 8.087}, "sites": [["Hf", "4i", 0, 0, 0.2962], ["Pd", "2b", 0, 0.5, 0.5], ["Si", "4g", 0, 0.2812, 0]], "relaxed_in": "r²SCAN", "starting_structure": "a calculated one from the Alexandria database"}, "values": {"filled_shells": {"Hf 5d": {"electrons_per_atom": 3.2, "centre_eV": -2.29, "lower_mark_eV": -6.8, "upper_mark_eV": -0.3}, "Pd 4d": {"electrons_per_atom": 9.2, "centre_eV": -4.25, "lower_mark_eV": -6.0, "upper_mark_eV": -2.1}, "Si 3p": {"electrons_per_atom": 2.9, "centre_eV": -3.84, "lower_mark_eV": -7.4, "upper_mark_eV": -1.3}}, "states_at_the_fermi_level_per_eV_per_atom": 0.47, "mean_states_per_eV_per_atom_in_ranges_from_the_fermi_level": {"−1.5 to 0 eV": 0.6, "−0.3 to 0 eV": 0.55, "0 to 0.3 eV": 0.48, "0 to 1.5 eV": 0.3}, "shares_at_the_fermi_level_percent": {"Hf 5d": 64, "Si 3p": 14, "Pd 4d": 14, "the rest": 8}, "states_at_the_fermi_level_per_eV_per_atom_of_its_element": {"Hf 5d": 0.75, "Pd 4d": 0.32, "Si 3p": 0.17}}, "ground_state": {"method": "r²SCAN", "program": "our DFT code", "energy_above_hull_meV_per_atom": 47, "magnetic_order": "none"}, "notes_on_the_results": {"notes": ["Within 1.5 eV of the Fermi level the density of states, per eV and atom and averaged over about 0.1 eV, is highest (0.75) at the lower end of that range. Within 1.5 eV of the Fermi level it is lowest (0.16) at +1.15 eV."]}, "run_times": {"this_property": ["Our DFT code, r²SCAN single point with density of states (5 atoms, 11×11×11 k-mesh, 21×21×21 k-mesh for the density of states): 29 s on 16 vCPUs (Intel Xeon)."]}}